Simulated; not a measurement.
{"property": "core-level binding energies and their shifts (XPS)", "surface": "α-cristobalite SiO₂(101) with 4.9 single silanols per nm²", "species": "What this step leaves on the surface.", "step": "First ligand exchange, on α-cristobalite SiO₂(101) with 4.9 single silanols per nm²: Mo(NtBu)₂(NMe₂)₂ binds at O–H and loses NMe₂ as HNMe₂", "equation": "O–H* + Mo(NtBu)₂(NMe₂)₂ → O–Mo(NtBu)₂(NMe₂)* + HNMe₂", "notation": "A star marks what is bound to the surface. NtBu is tert-butylimido and NMe₂ is dimethylamido.", "molecules": ["Mo(NtBu)₂(NMe₂)₂, bis(tert-butylimido)bis(dimethylamido)molybdenum", "HNMe₂, dimethylamine"], "structure_from": "r²SCAN+rVV10 in our DFT code relaxed it, after a search with a learned potential. In that functional the step's energy is -1.37 eV, where a negative one is downhill. That doesn't show that the step occurs, and the product may have lower forms.", "series": ["Core levels after a step on several surfaces: Mo(NtBu)₂(NMe₂)₂ binds at X–H and loses NMe₂ as HNMe₂, changing the surface", "Core levels after a step on α-cristobalite SiO₂(101) with 4.9 single silanols per nm²: M(NtBu)₂(NMe₂)₂ binds at O–H and loses NMe₂ as HNMe₂, changing the central atom M", "Core levels after a step on α-cristobalite SiO₂(101) with 4.9 single silanols per nm²: a precursor of Mo binds at O–H and loses NMe₂ as HNMe₂, changing the rest of the precursor"], "slab": "The slab was cut from the bulk crystal, with two sheets of tetrahedra. Its lowest layers are held at the bulk's places, and their cut bonds are capped with H. Its top was annealed with the learned potential PET-MAD-S 1.6, and r²SCAN+rVV10 then chose among several forms. Here its cell has 64 O, 32 Si, 39 H, Mo, 10 C and 3 N in all, on 1.63 nm², which makes 0.61 of the added species per nm².", "definition": "A binding energy is the energy that takes one electron out of that atom's core shell, with the other electrons relaxed and the nuclei held, as in the main line of an X-ray photoelectron spectrum (XPS). It counts from the clean face's vacuum level, with the substrate's own lines held where they are on the clean face, as spectra are aligned in practice. A measured spectrum counts from the sample's Fermi level, and so lies several eV lower, so it's the distances between the lines here, the substrate's included, that compare with one. A shift is this line less the other, so that a positive one is a higher binding energy. Its initial-state part is the change in the depth of the shell's Kohn–Sham level without a hole, and its final-state part is the rest, which is negative where the hole is better screened. Satellites, multiplets and vibrations are left out.", "method": "Plane-wave PAW DFT in VASP 6.6.1, in r²SCAN, HSE06 and PBEsol, all on that one structure, with a cutoff of 450 eV, real-space projectors, Gaussian smearing of 0.05 eV, the Γ point, and the Coulomb kernel cut off across the vacuum. The PAW files are O, Si_GW, H, Mo_sv, C and N_GW. Each energy is the difference of two self-consistent total energies, with and without the hole (ΔSCF). The hole is spherical and has no spin, and the rest of the core is frozen. The runs have no spin. The electron leaves the slab. Our own classical correction turns the thin slab, with a hole in every cell, into a thick solid with one hole. It treats the hole as a charge in a layered dielectric (after Komsa and Pasquarello, Phys. Rev. Lett. 110, 095505, 2013), whose permittivity is the slab's own answer to a field in r²SCAN. With a hole the bands' fillings are held, with few or no empty bands, so VASP's warnings of too few bands and of their order are expected. The energy is minimised until a step gains under 3 meV, or for at most 16 steps (twice, if those still gain over 30), in PBEsol from the ground state's orbitals, and then in each other functional from the last one's. That aims at the state which grows out of the ground state, though where the hole pulls an empty level down, electrons can drift into it. Charges are Bader's, from critic2, and count the hole's own. They're only a rough guide to a shift, since a hole makes its atom's basin swell, and the border between two atoms of one element moves easily. So a species' gain of Bader electrons overstates what the hole draws from the slab, most of all where its atom is bonded to the surface. A bond here is a distance within about 0.4 Å of the sum of two covalent radii.", "scale": "", "known_errors": "Our lab check was on OH, water and small molecules on oxides, half of them on TiO₂. r²SCAN missed 14 measured shifts between two lines of one element in one sample by 0.30 eV on average, or 11% of their mean size (HSE06 by 0.31 eV and PBEsol by 0.29 eV), and by 1.1 at most, and had the right sign in 14 of the 14 of 0.2 eV or more. It missed 4 distances between lines of unlike elements by 0.34 eV on average, or 0.16% (HSE06 by 0.26 eV and PBEsol by 0.53 eV), and by 0.5 at most. That met our own marks. It had no case like this one, with such a species on this sort of substrate, so these values' errors may be larger. A transition metal's own line in a compound is less sure: r²SCAN missed 6 measured shifts of Ti, Cr, Fe and Co between gases by 0.45 eV on average, or 18% (HSE06 by 0.30 eV). The scale of Mo is set in a metallic crystal, and carries over to other materials less well. On such scales r²SCAN's binding energies of gases were off from measurements by -0.1 to +0.1 eV for Sn, -1.2 to -0.3 eV for Ti, -1.1 to -0.3 eV for Cr, +0.3 to +0.4 eV for Fe and +0.2 to +0.9 eV for Co (at most 0.3%), and no other element was tested. A distance between such a line and another element's has that error too, and shifts between like compounds should be surer. On the molecules by which we chose the PAW files, r²SCAN's shifts differed on average from those of all-electron PySCF, whose whole core relaxes, by 0.17 eV for Mo (3%; 4 molecules; 0.04 eV in the final-state part alone), 0.04 eV for N (1%; 8 molecules; 0.02 eV in the final-state part alone), 0.05 eV for C (1%; 10 molecules; 0.03 eV in the final-state part alone), 0.03 eV for O (2%; 8 molecules; 0.05 eV in the final-state part alone) and 0.18 eV for Si (7%; 6 molecules; 0.11 eV in the final-state part alone). In tests on a few insulators and semiconductors, a line moved by 0.03 eV on average and 0.16 at most with the holes twice as far apart, at the same coverage (21 holes, in PBEsol); by 0.03 eV on average and 0.10 at most with a thicker slab (9 holes, in PBEsol); by 0.01 eV on average and 0.08 at most with a finer k-mesh (15 holes, in PBEsol); by 0.03 eV on average and 0.13 at most with a cutoff of 600 eV and exact projectors (9 holes, in r²SCAN). Between our thin slabs of one compound, the distance of the substrate's own lines from each other varies by up to about 0.4 eV (0.7 in SrTiO₃). No shift of a surface species from a free molecule was checked against measurements, and such a one also has the error of the face's vacuum level. The lines are for this coverage, and include the field of the species in the other cells. In three PBEsol tests outside metals, a quarter of the coverage moved a line by 0.14 to 0.37 eV, or 14 to 27% of the species' change to the vacuum level. A line also depends on its structure: bonds 0.02 Å shorter moved one molecule's Hf 4f by 0.22 eV.", "substrate": {"about": "Its own lines are of a hole on one atom near the clean slab's middle, which is only 4 Å under its outermost atoms, moved by their initial-state shifts to the mean of that element's atoms there.", "binding_energy_eV": {"Si 2p3/2": {"r²SCAN": 108.64, "HSE06": 108.69, "PBEsol": 108.4}, "O 1s": {"r²SCAN": 537.97, "HSE06": 537.95, "PBEsol": 537.94}}, "electronic_permittivity_in_the_slab's_middle_in_r²SCAN": 2.2, "change_of_the_vacuum_level_from_the_clean_face's_in_r²SCAN_eV": -0.7}, "lines": [{"line": "Mo 3d5/2", "atom": "Mo1", "which_is": "Mo in C10H24MoN3, bonded to 3 N, and to O of the surface", "atoms_like_it_with_itself": 1, "bond_lengths_ang": {"N": [1.74, 1.78, 1.94], "surface O": [1.92]}, "height_over_the_clean_face's_outermost_heavy_atom_ang": 1.5, "binding_energy_eV": {"r²SCAN": 236.14, "HSE06": 236.74, "PBEsol": 235.76}, "shifts": [{"from": "free Mo(NtBu)2(NMe2)2's Mo bonded to 4 N", "eV": {"r²SCAN": 0.97, "HSE06": 0.98, "PBEsol": 0.92}, "initial-state_part_in_r²SCAN_eV": 1.41, "final-state_part_in_r²SCAN_eV": -0.44}], "in_r²SCAN": {"bader_charge_without_and_with_the_hole_e": [2.3, 1.97], "species'_gain_of_bader_electrons_with_the_hole": 0.21, "correction_for_the_hole's_images_already_included_eV": 2.27}}, {"line": "N 1s", "atom": "N2", "which_is": "N in C10H24MoN3, bonded to C and Mo", "atoms_like_it_with_itself": 2, "bond_lengths_ang": {"C": [1.45], "Mo": [1.78]}, "hydrogen_bonds": ["accepted from O, 1.78 Å from the H"], "height_over_the_clean_face's_outermost_heavy_atom_ang": 1.9, "binding_energy_eV": {"r²SCAN": 402.78, "HSE06": 402.9, "PBEsol": 402.97}, "shifts": [{"from": "free Mo(NtBu)2(NMe2)2's N bonded to C and Mo", "eV": {"r²SCAN": 0.71, "HSE06": 0.7, "PBEsol": 0.69}, "initial-state_part_in_r²SCAN_eV": 1.16, "final-state_part_in_r²SCAN_eV": -0.45}], "in_r²SCAN": {"bader_charge_without_and_with_the_hole_e": [-1.14, -1.08], "species'_gain_of_bader_electrons_with_the_hole": 0.18, "correction_for_the_hole's_images_already_included_eV": 2.25}}, {"line": "C 1s", "atom": "C3", "which_is": "C in C10H24MoN3, bonded to 3 H and N", "atoms_like_it_with_itself": 2, "bond_lengths_ang": {"H": [1.09, 1.1, 1.1], "N": [1.45]}, "height_over_the_clean_face's_outermost_heavy_atom_ang": 2.7, "binding_energy_eV": {"r²SCAN": 291.23, "HSE06": 291.25, "PBEsol": 291.18}, "shifts": [{"from": "free Mo(NtBu)2(NMe2)2's C bonded to 3 H and N", "eV": {"r²SCAN": 0.47, "HSE06": 0.48, "PBEsol": 0.45}, "initial-state_part_in_r²SCAN_eV": 0.97, "final-state_part_in_r²SCAN_eV": -0.5}], "in_r²SCAN": {"bader_charge_without_and_with_the_hole_e": [0.35, -0.77], "species'_gain_of_bader_electrons_with_the_hole": 0.09, "range_of_the_like_atoms'_initial-state_shifts_from_this_one_eV": [0.0, 0.1], "correction_for_the_hole's_images_already_included_eV": 2.29}}, {"line": "N 1s", "atom": "N4", "which_is": "N in C10H24MoN3, bonded to 2 C and Mo", "atoms_like_it_with_itself": 1, "bond_lengths_ang": {"C": [1.45, 1.45], "Mo": [1.94]}, "height_over_the_clean_face's_outermost_heavy_atom_ang": 2.1, "binding_energy_eV": {"r²SCAN": 403.96, "HSE06": 404.01, "PBEsol": 404.11}, "shifts": [{"from": "free Mo(NtBu)2(NMe2)2's N bonded to 2 C and Mo", "eV": {"r²SCAN": 0.89, "HSE06": 0.88, "PBEsol": 0.86}, "initial-state_part_in_r²SCAN_eV": 1.47, "final-state_part_in_r²SCAN_eV": -0.58}], "in_r²SCAN": {"bader_charge_without_and_with_the_hole_e": [-1.21, -1.16], "species'_gain_of_bader_electrons_with_the_hole": 0.13, "correction_for_the_hole's_images_already_included_eV": 2.26}}, {"line": "C 1s", "atom": "C5", "which_is": "C in C10H24MoN3, bonded to N and 3 C", "atoms_like_it_with_itself": 2, "bond_lengths_ang": {"N": [1.45], "C": [1.53, 1.53, 1.53]}, "height_over_the_clean_face's_outermost_heavy_atom_ang": 2.6, "binding_energy_eV": {"r²SCAN": 291.23, "HSE06": 291.34, "PBEsol": 291.31}, "shifts": [{"from": "free Mo(NtBu)2(NMe2)2's C bonded to N and 3 C", "eV": {"r²SCAN": 0.24, "HSE06": 0.24, "PBEsol": 0.21}, "initial-state_part_in_r²SCAN_eV": 0.71, "final-state_part_in_r²SCAN_eV": -0.47}], "in_r²SCAN": {"bader_charge_without_and_with_the_hole_e": [0.43, -0.67], "species'_gain_of_bader_electrons_with_the_hole": 0.1, "range_of_the_like_atoms'_initial-state_shifts_from_this_one_eV": [0.0, 0.16], "correction_for_the_hole's_images_already_included_eV": 2.3}}, {"line": "C 1s", "atom": "C6", "which_is": "C in C10H24MoN3, bonded to 3 H and C", "atoms_like_it_with_itself": 6, "bond_lengths_ang": {"H": [1.09, 1.09, 1.09], "C": [1.53]}, "height_over_the_clean_face's_outermost_heavy_atom_ang": 1.9, "binding_energy_eV": {"r²SCAN": 289.95, "HSE06": 289.99, "PBEsol": 289.94}, "shifts": [{"from": "free Mo(NtBu)2(NMe2)2's C bonded to 3 H and C", "eV": {"r²SCAN": 0.07, "HSE06": 0.07, "PBEsol": 0.03}, "initial-state_part_in_r²SCAN_eV": 0.6, "final-state_part_in_r²SCAN_eV": -0.53}], "in_r²SCAN": {"bader_charge_without_and_with_the_hole_e": [0.02, -1.12], "species'_gain_of_bader_electrons_with_the_hole": 0.07, "range_of_the_like_atoms'_initial-state_shifts_from_this_one_eV": [-0.12, 0.22], "correction_for_the_hole's_images_already_included_eV": 2.25}}, {"line": "O 1s", "atom": "O7", "which_is": "surface O bonded to Si, and to Mo of the species", "atoms_like_it_with_itself": 1, "bond_lengths_ang": {"Si": [1.6], "species Mo": [1.92]}, "height_over_the_clean_face's_outermost_heavy_atom_ang": -0.4, "binding_energy_eV": {"r²SCAN": 536.61, "HSE06": 536.6, "PBEsol": 536.65}, "shifts": [{"from": "the substrate's own line", "eV": {"r²SCAN": -1.36, "HSE06": -1.35, "PBEsol": -1.29}, "initial-state_part_in_r²SCAN_eV": -0.39, "final-state_part_in_r²SCAN_eV": -0.97}], "in_r²SCAN": {"bader_charge_without_and_with_the_hole_e": [-1.43, -0.84], "correction_for_the_hole's_images_already_included_eV": 2.14}}], "agreement_of_the_functionals": {"shifts_whose_sign_they_agree_on": 6, "shifts_whose_sign_they_disagree_on": 0, "other_shifts_within_0.1_eV_of_zero_in_one_or_more": 1, "their_mean_span": "0.04 eV, or 6% of the shifts' mean size"}, "clean_face's_top_atoms'_binding_energies_in_r²SCAN_eV": ["O bonded to H and Si, 0.3 Å deep: 538.52", "O bonded to 2 Si, 1.3 Å deep: 538.13", "O bonded to 2 Si, 1.9 Å deep: 538.04", "O bonded to 2 Si, 2.9 Å deep: 537.98"], "structure": {"about": "In Å, with z along the outward normal. The atoms with lines are numbered, and the rest of the species and the slab's nearest atoms follow.", "cell_ang": [[12.857, 0.0, 0.0], [-2.052, 12.692, 0.0], [0.0, 0.0, 23.0]], "atoms": ["Mo1 0.00 0.00 0.00", "N2 0.83 1.52 0.39", "C3 -2.45 1.39 1.20", "N4 -1.82 0.22 0.61", "C5 1.86 2.22 1.14", "C6 0.88 -3.75 0.40", "O7 -0.04 -0.28 -1.90", "C 2.74 3.01 0.17", "C 1.13 3.19 2.08", "C 2.70 1.23 1.94", "H 3.49 3.58 0.73", "H 2.16 3.71 -0.42", "H 3.27 2.33 -0.50", "H 0.49 2.64 2.78", "H 1.85 3.77 2.66", "H 0.51 3.88 1.51", "H 3.21 0.54 1.27", "H 2.07 0.66 2.62", "H 3.45 1.77 2.53", "C 0.35 -2.81 2.68", "C 1.15 -2.61 1.39", "C 2.64 -2.53 1.70", "N 0.71 -1.38 0.77", "H 0.51 -1.98 3.36", "H -0.72 -2.88 2.46", "H 0.66 -3.74 3.17", "H 3.21 -2.36 0.79", "H 2.85 -1.72 2.40", "H 2.98 -3.47 2.14", "H -0.19 -3.81 0.15", "H 1.18 -4.71 0.84", "H 1.44 -3.60 -0.52", "C -2.68 -0.96 0.67", "H -2.67 1.22 2.26", "H -1.80 2.25 1.11", "H -3.40 1.60 0.68", "H -2.93 -1.22 1.70", "H -2.19 -1.82 0.20", "H -3.61 -0.77 0.12", "Si -0.16 -1.02 -3.31", "H 0.08 2.61 -0.81", "H 3.21 -0.97 -1.33", "O 0.42 0.01 -4.42", "O 3.61 -0.09 -1.38", "H -2.60 2.83 -1.49", "O 3.77 -3.50 -1.77", "O 0.69 -2.40 -3.32", "O -1.68 -1.47 -3.65", "O 1.24 4.77 -2.77", "O -3.53 2.81 -1.77", "O -0.48 3.21 -1.37", "H 4.67 -3.40 -1.45", "O 4.96 1.63 -2.79", "Si 3.72 0.59 -2.85", "O 2.37 1.41 -3.21", "O -4.16 -1.60 -2.78", "O -0.46 -4.76 -2.79", "O 2.06 -4.57 -3.50", "Si 1.20 1.43 -4.33", "Si -0.05 3.79 -2.82", "Si 0.58 -3.95 -3.73", "O -3.01 0.74 -3.35", "Si 3.60 -4.19 -3.24"]}, "run_times": ["the ground state of a slab in VASP, in PBEsol and then r²SCAN and then HSE06, with its answer to a field (149 atoms): 2,712 s on 16 vCPUs (AMD EPYC).", "a core hole of a slab in VASP, in PBEsol and then r²SCAN and then HSE06, 7 runs (149 atoms): 801 to 1,344 s each on 16 vCPUs (AMD EPYC, Intel Xeon)."]}